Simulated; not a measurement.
{"formula": "Cs2PdTeS", "space_group": "Imm2", "property": "band gap", "method": {"name": "HSE06, without phonons or spin–orbit coupling, but for the values that name the coupling", "program": "dft", "known_error": "In our tests on nine compounds of Pd, Pt or Ir without moments, none an oxide, fluoride or chloride, HSE06 missed the measured gap by 0.3 eV on average, either way."}, "notes": ["HSE06's band edges were sought on its k-mesh, at points where the ground state's bands lie at or near their edges, and where its own levels pointed to a narrower gap. So a place that symmetry doesn't fix is usually taken from those bands, and is only rough.", "The change that spin–orbit coupling makes to the gap is from HSE06 made self-consistent with it.", "Coordinates of k are in the reciprocal axes of the conventional cell."], "structure": {"cell": {"a": 3.866, "b": 10.878, "c": 7.899}, "sites": [["Cs", "4d", 0, 0.1887, 0], ["Pd", "2a", 0, 0, 0.4509], ["Te", "2b", 0, 0.5, 0.1751], ["S", "2b", 0, 0.5, 0.7624]], "relaxed_in": "r²SCAN+rVV10", "starting_structure": "a calculated one from the Open Quantum Materials Database"}, "values": {"band_gap_eV": 1.88, "gap_type": "indirect", "valence_top_at": "Γ", "conduction_bottom_at": "near k = (0.29, 0.03, 0.54)", "least_direct_gap_eV": 2.38, "least_direct_gap_at": "zone-boundary point k = (0.5, 0.5, 0.5)", "band_gap_with_spin_orbit_eV": 1.72, "least_direct_gap_with_spin_orbit_eV": 2.16}, "ground_state": {"method": "r²SCAN+rVV10", "program": "dft", "energy_above_hull_meV_per_atom": 31, "band_gap_eV": 1.14, "band_gap_with_spin_orbit_eV": 1.06, "magnetic_order": "none"}, "run_times": {"this_property": ["HSE06 single point with band energies, 2 runs (5 atoms): 15 s (45 k-points, bands at 2 k-points) and 33 s (128 k-points, bands at 4 k-points) on 16 vCPUs (Intel Xeon).", "HSE06+SOC single point with band energies (5 atoms, 45 k-points, bands at 2 k-points): 1.9 min on 16 vCPUs (Intel Xeon).", "Together these used 43 vCPU-minutes."]}}